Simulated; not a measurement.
{"formula": "Ag2HgSnTe3S", "space_group": "Cm", "property": "Raman spectrum", "method": {"name": "harmonic modes at Γ, from force constants by displacements in r²SCAN+rVV10, and Born charges and Raman tensors by perturbation theory in r²SCAN, with Placzek's formula for a powder's areas at 532 nm and 300 K, off resonance", "program": "The DFT code, with our own scripts for the modes, their symmetries and their areas", "known_error": "In our tests on 40 insulators, half of 110 measured Raman lines were met within 1.4%, and nine in ten within 7%."}, "notes": ["Strongest means of largest area. Widths aren't calculated, and a narrow line may stand taller.", "Only a few kinds of bond are examined in naming a mode's motion, so it may also stretch others.", "Stability away from Γ wasn't calculated.", "The values leave out spin–orbit coupling.", "The remaining notes are on the crystal's structure and ground state.", "The ground state's two gaps alone don't show whether spin–orbit coupling has inverted the bands.", "r²SCAN+rVV10 puts Cu's and Ag's filled d levels too high, so such a compound's gap is typically 0.6 to 1.1 eV too narrow, and can close."], "caution": "Some of these results are doubtful; see the notes after them.", "structure": {"cell": {"a": 8.739, "b": 8.94, "c": 7.628, "beta": 124.69}, "sites": [["Ag", "4b", 0, 0.219, 0], ["Hg", "2a", 0.5279, 0, 0.4713], ["Sn", "2a", 0.0243, 0, 0.4622], ["Te", "2a", 0.6351, 0, 0.1879], ["Te", "4b", 0.1214, 0.2446, 0.7298], ["S", "2a", 0.1451, 0, 0.2423]], "relaxed_in": "r²SCAN+rVV10", "starting_structure": "a calculated one from the Open Quantum Materials Database"}, "values": {"lines_allowed_by_symmetry": 21, "strongest_line_cm-1": null, "strongest_line_percent_of_area": null, "strongest_line_efficiency_1e-9_per_cm_per_sr": null, "total_efficiency_1e-9_per_cm_per_sr": null, "lines": [{"frequency_cm-1": 21, "symmetry": "A″", "area_percent_of_strongest": null, "kinetic_energy_and_motion": "Ag 45%, Hg 28%, Te 25%"}, {"frequency_cm-1": 21, "symmetry": "A′", "area_percent_of_strongest": null, "kinetic_energy_and_motion": "Hg 51%, Ag 25%, Te 20%"}, {"frequency_cm-1": 33, "symmetry": "A″", "area_percent_of_strongest": null, "kinetic_energy_and_motion": "Ag 64%, Te 24%"}, {"frequency_cm-1": 39, "symmetry": "A′", "area_percent_of_strongest": null, "kinetic_energy_and_motion": "Hg 48%, Te 26%, Sn 20%"}, {"frequency_cm-1": 50, "symmetry": "A″", "area_percent_of_strongest": null, "kinetic_energy_and_motion": "Ag 50%, Te 31%, Sn 17%"}, {"frequency_cm-1": 52, "symmetry": "A′", "area_percent_of_strongest": null, "kinetic_energy_and_motion": "Ag 43%, Sn 25%, Te 18%"}, {"frequency_cm-1": 87, "symmetry": "A′", "area_percent_of_strongest": null, "kinetic_energy_and_motion": "Ag 65%"}, {"frequency_cm-1": 92, "symmetry": "A″", "area_percent_of_strongest": null, "kinetic_energy_and_motion": "Ag 43%, Hg 29%, Te 19%"}, {"frequency_cm-1": 97, "symmetry": "A′", "area_percent_of_strongest": null, "kinetic_energy_and_motion": "Ag 45%, Te 31%"}, {"frequency_cm-1": 126, "symmetry": "A″", "area_percent_of_strongest": null, "kinetic_energy_and_motion": "Te 68%, Ag 26%"}, {"frequency_cm-1": 127, "symmetry": "A′", "area_percent_of_strongest": null, "kinetic_energy_and_motion": "Te 83%"}, {"frequency_cm-1": 128, "symmetry": "A″", "area_percent_of_strongest": null, "kinetic_energy_and_motion": "Te 72%, Ag 17%"}, {"frequency_cm-1": 130, "symmetry": "A′", "area_percent_of_strongest": null, "kinetic_energy_and_motion": "Te 47%, Ag 44%"}, {"frequency_cm-1": 134, "symmetry": "A′", "area_percent_of_strongest": null, "kinetic_energy_and_motion": "Te 64%, Hg 29%"}, {"frequency_cm-1": 136, "symmetry": "A″", "area_percent_of_strongest": null, "kinetic_energy_and_motion": "Te 75%, Ag 19%"}, {"frequency_cm-1": 150, "symmetry": "A′", "area_percent_of_strongest": null, "kinetic_energy_and_motion": "Te 73%, Sn 21%"}, {"frequency_cm-1": 177, "symmetry": "A″", "area_percent_of_strongest": null, "kinetic_energy_and_motion": "Sn 55%, Te 44%"}, {"frequency_cm-1": 180, "symmetry": "A′", "area_percent_of_strongest": null, "kinetic_energy_and_motion": "Sn 56%, Te 42%"}, {"frequency_cm-1": 222, "symmetry": "A′", "area_percent_of_strongest": null, "kinetic_energy_and_motion": "S 89%; stretches Ag–S"}, {"frequency_cm-1": 242, "symmetry": "A″", "area_percent_of_strongest": null, "kinetic_energy_and_motion": "S 86%; stretches Ag–S"}, {"frequency_cm-1": 307, "symmetry": "A′", "area_percent_of_strongest": null, "kinetic_energy_and_motion": "S 81%, Sn 18%; stretches Sn–S"}], "optical_modes_by_where_symmetry_allows_them": {"Raman and infrared": "12A′ + 9A″"}, "mean_electronic_permittivity": null}, "ground_state": {"method": "r²SCAN+rVV10", "program": "dft", "energy_above_hull_meV_per_atom": 46, "magnetic_order": "none"}, "notes_on_the_results": {"notes": ["In r²SCAN+rVV10 the crystal has almost no gap, so any laser would be in resonance.", "In r²SCAN+rVV10 the least direct gap is only 0.26 eV, under our limit of 0.3 eV, below which the response to a field may not be converged.", "In r²SCAN+rVV10 the least direct gap is only 0.26 eV, under our limit of 0.7 eV, below which a response of third order depends strongly on the gap, and may not be converged. So the lines' areas, the permittivity and any longitudinal frequency are unsettled, and nothing that rests on them counts as a value.", "Its lines under 50 cm⁻¹ aren't counted among the strongest, in the shares or in the efficiencies. They lie close to the laser's own line, and their areas go nearly as the inverse square of an unsure frequency. As calculated, and in percent of the strongest line above 50 cm⁻¹, those areas are 40 at 21, 394 at 21, 28 at 33, 4 at 39 and 18 at 50 cm⁻¹.", "By the unsettled areas, the line of largest area above 50 cm⁻¹, at 150 cm⁻¹ and of symmetry A′, has an efficiency of 107953 × 10⁻⁹ per cm and steradian, and 48% of the area of all the transverse lines above 50 cm⁻¹. Together, they have 225905 × 10⁻⁹ per cm and steradian.", "In the vibration at 150 cm⁻¹, with the largest move of an atom taken as 0.1 Å, the first-order changes of length include +0.03 to +0.04 Å for Ag–Te (2.75 to 2.81 Å long) and −0.15 to −0.10 Å for Sn–Te (2.77 to 2.80 Å long, and changing most at 2.80).", "For the three strongest lines above 50 cm⁻¹ by the unsettled areas, the sites with at least 15% of the kinetic energy are: Te2 (39%), Te1 (34%) and Sn (21%) in the A′ line at 150 cm⁻¹; Ag (43%) and Sn (25%) in the A′ line at 52 cm⁻¹; S (81%) and Sn (18%) in the A′ line at 307 cm⁻¹. An element's sites are numbered in the structure's order.", "With a least direct gap of only 0.26 eV in r²SCAN+rVV10, the Raman strengths are rough, and in our test a gap of 1.2 eV gave ZnO the wrong strongest line. They grow fast as a gap narrows, so any error in the gap shows in them, and a laser of 2.33 eV that is near the real gap, or above it, gives other strengths, by resonance.", "Polar modes are given at their transverse frequencies, with only the Raman area that is scattered within about 15 cm⁻¹ of those. Their longitudinal and oblique waves scatter at other frequencies, up to 322 cm⁻¹, and are left out of the lines, the total and the shares."]}, "run_times": {"this_property": ["r²SCAN+rVV10 finite-difference Γ-point phonons with their ground state (8 atoms, 144 k-points): 7.6 min on 16 vCPUs (Intel Xeon).", "r²SCAN+rVV10 finite-difference Γ-point phonons with their ground state (8 atoms, 588 k-points): 10 min on 16 vCPUs (AMD EPYC).", "r²SCAN DFPT permittivity and Born charges with their ground state (8 atoms, 144 k-points, 900-point k-mesh for the density and further k-points of its own for the field's response): 3.3 min on 16 vCPUs (Intel Xeon).", "r²SCAN DFPT Raman tensors and χ⁽²⁾ with their ground state (8 atoms, 48 k-points, 567-point k-mesh for the density and further k-points of its own for the field's response): 38 min on 16 vCPUs (AMD EPYC).", "Together these used 16 vCPU-hours."]}}